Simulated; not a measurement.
{"formula": "Na2CdRhF8", "space_group": "Cmmm", "property": "orbital make-up of the electronic states", "method": {"name": "r²SCAN, with Löwdin's projections of the states", "program": "our DFT code", "known_error": "In our tests on 61 crystals, our DFT code and VASP agreed within 0.05 eV on a centre and 1 point on a share nine times in ten, but another choice of orbitals often changes a share by 10 to 60% of itself, and typically moves a centre by 0.1 eV, or by 0.3 for an early metal's d and 0.7 for a metal's p."}, "notes": ["Our DFT code projects the states on free atoms' orbitals, made orthogonal by Löwdin's method, and our own script averages over energy, so counts and shares are approximate.", "A shell's centre is the mean energy of the middle 80% of its filled states, over all its element's atoms, and its marks are the means around their 10% and 90% points. Its count includes its share of the bonds, so a formally empty shell has one too.", "What a shell has below the lowest energy that is counted, as in the 2s bands of N, O and F, is left out, so its count can be short.", "In our tests against measurement (in arXiv:1505.05245 and arXiv:2007.11150), r²SCAN put the d states of Zn and Cd 1.6 to 3.2 eV too high.", "Energies are from the valence-band top, and states are counted down to −12 eV, or −17 for Cd 4d. A shell may have gaps between its marks, so its centre is a mean and needn't be a level. Weight in a distant band can pull a mark far out, and the centre too.", "The shares of the highest filled and the lowest empty state are means over any states that are degenerate with them. Those within 0.3 eV can differ, since a flatter band nearby can outweigh that state.", "The rest of the states lies in shells that aren't named, such as most elements' outer s, or in no orbital, as between the atoms. Most metals' empty p shells aren't projected on, so their neighbours' counts and shares take in part of that weight.", "The remaining notes are on the crystal's structure and ground state.", "r²SCAN can choose the wrong magnetic order, or give one to a crystal that really has none."], "caution": "The crystal's structure or ground state is in some doubt; see the notes after the results.", "values": {"filled_shells": {"Cd 4d": {"electrons_per_atom": 9.9, "centre_eV": -5.86, "lower_mark_eV": -6.4, "upper_mark_eV": -3.6}, "Rh 4d": {"electrons_per_atom": 6.6, "centre_eV": -3.3, "lower_mark_eV": -6.4, "upper_mark_eV": -0.1}, "F 2p": {"electrons_per_atom": 5.6, "centre_eV": -3.16, "lower_mark_eV": -5.7, "upper_mark_eV": -1.3}}, "shares_within_0.3_eV_of_the_valence_band_top_percent": {"Rh 4d": 55, "F 2p": 40, "Cd 4d": 2, "the rest": 2}, "shares_within_0.3_eV_of_the_conduction_band_bottom_percent": {"Rh 4d": 67, "F 2p": 32, "the rest": 1}, "shares_of_the_highest_filled_state_percent": {"Rh 4d": 60, "F 2p": 38, "the rest": 1}, "shares_of_the_lowest_empty_state_percent": {"Rh 4d": 67, "F 2p": 31, "the rest": 2}}, "structure": {"cell": {"a": 6.926, "b": 7.145, "c": 6.876}, "sites": [["Na", "4k", 0, 0, 0.2475], ["Cd", "2b", 0.5, 0, 0], ["Rh", "2c", 0.5, 0, 0.5], ["F", "4g", 0.2022, 0, 0], ["F", "4h", 0.2263, 0, 0.5], ["F", "8n", 0, 0.3175, 0.2926]], "relaxed_in": "r²SCAN", "starting_structure": "a calculated one from the Alexandria database"}, "ground_state": {"method": "r²SCAN", "program": "our DFT code", "energy_above_hull_meV_per_atom": 53, "magnetic_order": "antiferromagnetic", "kind_of_order_is_decided_in_this_method": false}, "notes_on_the_results": {"notes": ["The remaining notes are on the crystal's structure and ground state.", "The crystal's relaxation began in space group P2/m with 12 atoms in the primitive cell, and ended within 0.03 Å of the higher symmetry of space group Cmmm.", "The magnetic order is undecided, since the lowest states are too close to rank with confidence.", "The gap depends on the order: in r²SCAN and on the same k-points, another state, with a net moment of 1.0 μB per formula unit, has a gap that is 0.12 eV narrower.", "Without a U, the gap in r²SCAN of a compound with moments on an open d shell can be several times too narrow.", "The ground state leaves out spin–orbit coupling, which is strong on Rh, and can change or remove the moments, and with them the order and any gap."]}, "run_times": {"this_property": ["Our DFT code, r²SCAN single point with density of states (24 atoms, 5×5×5 k-mesh, 9×9×9 k-mesh for the density of states, spin-polarised): 3.6 min on 16 vCPUs (Intel Xeon)."]}}